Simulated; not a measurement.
{"formula": "LaOs2", "space_group": "Fd-3m", "property": "relaxed structure and formation energy", "method": {"name": "r²SCAN", "program": "our DFT code", "known_error": "On alloys and other crystals with few anions or none in our tests, it missed measured formation enthalpies by 0.05 eV per atom and volumes by 1.5% on average. Its competing phases and elements may have used any of our builds. Put on one zero, their energies agreed within 0.13 meV per atom in nine of ten, but about one magnetic run in fifty ended in another state."}, "notes": ["A learned potential took the relaxation's first steps, and DFT finished it. No distortion of lower symmetry was looked for, except any that an order of spins or orbitals brings, so the crystal may be unstable against one.", "The values with spin–orbit coupling rest on a further run, with no atom moved. All the others leave it out. In our tests on six compounds, our DFT code and VASP differed by 0.01 eV per atom on average in the coupling's effect on the formation energy.", "The hull is built from a list of measured and predicted phases of these elements, in the same method. Most of those were relaxed by a learned potential and then loosely by DFT, which in a few left the potential's cell as it was.", "In our tests the cohesive energies of 22 transition metals missed by 0.4 eV per atom on average, and a compound carries its elements' errors in proportion.", "The states at the Fermi level are averaged over about 0.1 eV.", "The formation energy is relative to double hcp La and hcp Os.", "A real form can lie above another if it is made at high pressure or temperature. DFT can also misrank two forms, as r²SCAN puts rutile above anatase, and hcp Co above bcc."], "caution": "Some of these results are doubtful; see the notes after them.", "values": {"formation_energy_eV_per_atom": -0.029, "energy_above_hull_meV_per_atom": 87, "cohesive_energy_eV_per_atom": 6.75, "band_gap_eV": 0.0, "states_at_fermi_level_per_eV_per_atom": 1.07, "unenhanced_sommerfeld_coefficient_mJ_per_K2_per_mol_of_atoms": 2.53, "density_g_per_cm3": 14.98, "volume_Å3_per_atom": 19.2, "magnetic_order": "none", "formation_energy_with_spin_orbit_eV_per_atom": -0.056, "band_gap_with_spin_orbit_eV": 0.0, "states_at_fermi_level_with_spin_orbit_per_eV_per_atom": 1.02, "dimensions_of_bonding": 3, "is_polar": false, "nearest_neighbours_Å": {"Os–Os": 2.73, "La–Os": 3.2}, "neighbours": {"La": "12 Os at 3.20 Å and 4 La at 3.34 Å", "Os": "6 Os at 2.73 Å and 6 La at 3.20 Å [icosahedron]"}, "lowest_mixture_of_other_formulas": [{"formula": "LaOs", "space_group": "P6_3/mmc", "share_of_atoms": 0.667, "formation_energy_eV_per_atom": -0.174, "structure_is_from": "OQMD"}, {"formula": "Os", "share_of_atoms": 0.333}], "energy_above_that_mixture_meV_per_atom": 87}, "measured": ["Measured at an unlisted temperature: a = 7.736 Å (Transactions of the American Society for Metals 53, 479, 1961; COD 1537874). The relaxed volume is 0.5% smaller.", "Measured: band gap 0 eV (C15, a metal, no gap).", "Measured: volume 19.29 Å³/atom (diffraction)."], "structure": {"origin_choice": 2, "cell": {"a": 7.723}, "sites": [["La", "8a", 0.125, 0.125, 0.125], ["Os", "16d", 0.5, 0.5, 0.5]], "relaxed_in": "r²SCAN", "before_relaxation": {"source": "a measured one from the Crystallography Open Database", "space_group": "Fd-3m", "origin_choice": 2, "cell": {"a": 7.736}, "sites": [["La", "8a", 0.125, 0.125, 0.125], ["Os", "16d", 0.5, 0.5, 0.5]]}}, "notes_on_the_results": {"notes": ["In a separate calculation of its elastic constants at 0 K, a strain lowered the structure's energy, so it came out mechanically unstable. These values are for it undistorted.", "Another structure of this formula, one from the Materials Project in space group P6_3/mmc, lies 32 meV per atom below the crystal. That structure has a formation energy of −0.060 eV per atom and 19.2 Å³ per atom, and is listed with 12 atoms in its primitive cell. On its own mesh of k-points, that structure's gap is zero in r²SCAN. The Materials Project or the COD lists a sample in that space group.", "The relaxed crystal is itself among the listed phases, one from the Materials Project, and the Materials Project or the COD lists a sample in its space group.", "No lower state came from starting with parallel or opposed spins."]}, "run_times": {"relaxation_and_ground_state": ["The learned potential PET-MAD, first guess at the structure, which DFT may not use (6 atoms): 9 s on 4 vCPUs (AMD EPYC).", "Our DFT code, r²SCAN single point, 16 runs: from 3 s (6 atoms, 432 k-points, light settings) to 21 s (6 atoms, 7×7×7 k-mesh, spin-polarised, light settings) on 4 vCPUs (AMD EPYC), summing to 2.2 min.", "Our DFT code, r²SCAN single point (12 atoms, 256 k-points, spin-polarised, light settings): 11 s on 16 vCPUs (AMD EPYC).", "Our DFT code, r²SCAN relaxation (6 atoms, 7×7×7 k-mesh, 4 steps): 5 s on 4 vCPUs (AMD EPYC).", "Our DFT code, r²SCAN single point with band energies (6 atoms, 7×7×7 k-mesh, bands at 72 k-points): 6 s on 4 vCPUs (AMD EPYC).", "Our DFT code, r²SCAN single point with density of states (6 atoms, 6×6×6 k-mesh, 12×12×12 k-mesh for the density of states): 6 s on 4 vCPUs (AMD EPYC).", "Our DFT code, r²SCAN+SOC single point with density of states (6 atoms, 6×6×6 k-mesh, 12×12×12 k-mesh for the density of states): 9 s on 16 vCPUs (AMD EPYC).", "Together these used 16 vCPU-minutes."]}}